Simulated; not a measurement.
{"formula": "C5H8LiNO4", "space_group": "P1", "property": "relaxed structure and formation energy", "method": {"name": "r²SCAN+rVV10", "program": "dft", "known_error": "On molecular and organic crystals with hydrogen in our tests, none with a Hubbard U, it put 14 formation energies 0.1 eV per atom below their measured enthalpies, and made volumes 5% too small, on average. Its competing phases and elements may have used one too. Put on one zero, their energies agreed within 0.13 meV per atom in nine of ten, but about one magnetic run in fifty ended in another state."}, "notes": ["The hull is built from a list of measured and predicted phases of these elements, in the same method. Most of those were relaxed by a learned potential and then loosely by DFT, which in a few left the potential's cell as it was.", "The formation energy leaves out zero-point energy, which matters with so much hydrogen, and in our tests those of compounds rich in N–H bonds lay 0.06 to 0.19 eV per atom below their measured enthalpies.", "An organic compound can lie far above the hull and still keep, since its bonds change only over high barriers.", "The groups are judged by their atoms' distances, and leave out bonds to metals.", "A label such as Li1 counts that element's sites, in the structure's order.", "The formation energy is relative to bcc Li, graphite, O₂ molecules, N₂ molecules and H₂ molecules.", "Our list of phases has no other structure of this formula, so none was compared.", "The gap in r²SCAN+rVV10 is typically 20 to 30% too narrow, by our tests."], "values": {"formation_energy_eV_per_atom": -0.74, "energy_above_hull_meV_per_atom": 85, "cohesive_energy_eV_per_atom": 4.69, "band_gap_eV": 5.48, "gap_is_direct": false, "least_direct_gap_eV": 5.55, "density_g_per_cm3": 1.66, "volume_Å3_per_atom": 8.04, "magnetic_order": "none", "covalent_groups_of_non_metals_per_formula_unit": {"C5H8NO4": 1}, "dimensions_of_bonding": 2, "is_polar": true, "nearest_neighbours_Å": {"N–H": 1.03, "C–H": 1.09, "C–O": 1.24, "Li–O": 1.85}, "neighbours": {"Li1 and Li2": "4 O at 1.85 to 1.96 Å [LiO₄ tetrahedron, angles 97 to 116°]", "C1, C2, C4 and C8": "2 O at 1.24 to 1.27 Å (123 to 126° apart) and 1 C at 1.52 to 1.53 Å", "C3, C6, C7 and C10": "2 H at 1.09 to 1.10 Å (105 to 108° apart) and 2 C at 1.52 to 1.53 Å (C–C–C 113 to 115°)", "C5 and C9": "1 H at 1.09 Å, 1 N at 1.48 to 1.49 Å and 2 C at 1.52 to 1.53 Å", "O1, O2, O3, O4, O5, O6, O7 and O8": "1 C at 1.24 to 1.27 Å and 1 Li at 1.85 to 1.96 Å", "N1 and N2": "3 H at 1.03 to 1.05 Å and 1 C at 1.48 to 1.49 Å", "H1, H2, H3, H6, H7, H8, H9, H12, H13 and H16": "1 C at 1.09 to 1.10 Å", "H4, H5, H10, H14 and H15": "1 N at 1.03 to 1.05 Å, facing 1 O at 1.75 to 1.86 Å (N–H···O 154 to 177°)", "H11": "1 N at 1.05 Å, facing 1 O at 1.67 Å (N–H···O 175°)"}, "lowest_mixture_of_other_formulas": [{"formula": "NH3·H2O", "space_group": "Pbca", "share_of_atoms": 0.368, "formation_energy_eV_per_atom": -0.675}, {"formula": "H2O", "space_group": "R-3", "share_of_atoms": 0.237, "formation_energy_eV_per_atom": -1.067, "structure_is_from": "the Materials Project"}, {"formula": "C", "share_of_atoms": 0.237}, {"formula": "Li2CO3", "space_group": "C2/c", "share_of_atoms": 0.158, "formation_energy_eV_per_atom": -2.05, "structure_is_from": "the Materials Project"}], "energy_above_that_mixture_meV_per_atom": 85}, "measured": ["Measured at 143 K: a = 5.296 Å, b = 7.852 Å, c = 7.951 Å, α = 90.03°, β = 106.04° and γ = 95.97° (Wiesbrock and Schmidbaur, CrystEngComm, 2003; COD 7204677). The relaxed volume is 3.2% smaller. In the measured cell, the relaxed fractional coordinates put every atom but H within 0.05 Å of its measured place, and every H within 0.23 Å. A measured place of H is often rough, above all where it was found with X-rays, which hardly see H and put it too near the atom that it is bonded to.", "Measured: volume 8.31 Å³/atom (143 K, diffraction)."], "structure": {"cell": {"a": 5.277, "b": 7.796, "c": 7.805, "alpha": 90.2, "beta": 106.76, "gamma": 95.83}, "sites": [["Li", "1a", 0.0015, 0.0018, -0.0043], ["Li", "1a", 0.2017, 0.5228, 0.4425], ["C", "1a", 0.1138, 0.8773, 0.3643], ["C", "1a", 0.181, 0.3556, 0.0857], ["C", "1a", 0.3327, 0.6692, 0.9114], ["C", "1a", 0.4161, 0.8572, 0.8875], ["C", "1a", 0.4639, 0.394, 0.0715], ["C", "1a", 0.5355, 0.587, 0.0595], ["C", "1a", 0.6825, 0.187, 0.5189], ["C", "1a", 0.7002, 0.3813, 0.5472], ["C", "1a", 0.8687, 0.9321, 0.4096], ["C", "1a", 0.9149, 0.1232, 0.4674], ["O", "1a", 0.0219, 0.2504, 0.971], ["O", "1a", 0.1254, 0.4325, 0.2078], ["O", "1a", 0.1667, 0.9427, 0.2313], ["O", "1a", 0.2351, 0.9592, 0.8536], ["O", "1a", 0.2493, 0.7747, 0.4682], ["O", "1a", 0.515, 0.44, 0.5948], ["O", "1a", 0.6535, 0.9041, 0.8979], ["O", "1a", 0.8899, 0.4762, 0.5181], ["N", "1a", 0.5006, 0.2954, 0.9189], ["N", "1a", 0.8088, 0.8225, 0.5521], ["H", "1a", 0.097, 0.1458, 0.5792], ["H", "1a", 0.1384, 0.6584, 0.9365], ["H", "1a", 0.3057, 0.6045, 0.7816], ["H", "1a", 0.3886, 0.1749, 0.8965], ["H", "1a", 0.4538, 0.3588, 0.7994], ["H", "1a", 0.495, 0.1498, 0.4143], ["H", "1a", 0.545, 0.646, 0.1887], ["H", "1a", 0.6015, 0.3501, 0.1925], ["H", "1a", 0.657, 0.1276, 0.6408], ["H", "1a", 0.6105, 0.8208, 0.5472], ["H", "1a", 0.7019, 0.2755, 0.9452], ["H", "1a", 0.734, 0.6094, 0.0418], ["H", "1a", 0.6957, 0.9113, 0.2912], ["H", "1a", 0.8421, 0.694, 0.5361], ["H", "1a", 0.9329, 0.8665, 0.676], ["H", "1a", 0.9511, 0.1958, 0.3558]], "relaxed_in": "r²SCAN+rVV10", "before_relaxation": {"source": "a measured one from the Crystallography Open Database", "space_group": "P1", "cell": {"a": 5.296, "b": 7.852, "c": 7.951, "alpha": 90.03, "beta": 106.04, "gamma": 95.97}, "sites": [["Li", "1a", 0, 0, 0], ["Li", "1a", 0.202, 0.5196, 0.4403], ["C", "1a", 0.1112, 0.8738, 0.3647], ["C", "1a", 0.183, 0.3559, 0.0862], ["C", "1a", 0.3363, 0.6692, 0.9103], ["C", "1a", 0.4163, 0.8576, 0.8887], ["C", "1a", 0.4639, 0.3952, 0.0686], ["C", "1a", 0.5355, 0.587, 0.0538], ["C", "1a", 0.6827, 0.1848, 0.5179], ["C", "1a", 0.6991, 0.3774, 0.5446], ["C", "1a", 0.8695, 0.9302, 0.4117], ["C", "1a", 0.9157, 0.1203, 0.4669], ["O", "1a", 0.0244, 0.25, 0.9774], ["O", "1a", 0.1296, 0.4326, 0.2074], ["O", "1a", 0.1617, 0.9375, 0.2324], ["O", "1a", 0.2341, 0.9567, 0.8567], ["O", "1a", 0.2469, 0.7724, 0.4653], ["O", "1a", 0.512, 0.4347, 0.5905], ["O", "1a", 0.6519, 0.9063, 0.9003], ["O", "1a", 0.8882, 0.4727, 0.5166], ["N", "1a", 0.498, 0.2964, 0.9176], ["N", "1a", 0.8107, 0.8211, 0.5541], ["H", "1a", 0.0887, 0.1407, 0.5708], ["H", "1a", 0.1527, 0.6627, 0.9388], ["H", "1a", 0.3087, 0.6127, 0.7898], ["H", "1a", 0.4087, 0.1997, 0.9028], ["H", "1a", 0.4557, 0.3507, 0.8148], ["H", "1a", 0.5247, 0.1577, 0.4218], ["H", "1a", 0.5357, 0.6487, 0.1688], ["H", "1a", 0.5797, 0.3547, 0.1718], ["H", "1a", 0.6487, 0.1307, 0.6288], ["H", "1a", 0.6497, 0.8247, 0.5548], ["H", "1a", 0.6687, 0.2767, 0.9298], ["H", "1a", 0.7107, 0.6117, 0.0378], ["H", "1a", 0.7197, 0.9057, 0.3128], ["H", "1a", 0.8387, 0.7117, 0.5368], ["H", "1a", 0.9177, 0.8617, 0.6598], ["H", "1a", 0.9537, 0.1847, 0.3718]]}}, "notes_on_the_results": {"notes": ["DFT reaches this structure both by itself and after a learned potential has taken the relaxation's first steps. No distortion of lower symmetry was looked for, except any that an order of spins or orbitals brings, so the crystal may be unstable against one.", "The strongest bonds, judged by their lengths, form layers, and the shortest contact between those is O–H at 1.82 Å. Between atoms other than H it is O–N at 2.79 Å.", "The relaxed crystal is itself among the listed phases, and the Materials Project or the COD lists a sample in its space group.", "No moments survive from a start with parallel spins.", "The band gap is indirect, from Γ to the zone-boundary point k = (−0.5, 0.5, 0.5). The least direct gap lies at the zone-boundary point k = (−0.5, 0.5, 0.5). Here k is in the reciprocal axes of the conventional cell."]}, "run_times": {"relaxation_and_ground_state": ["The learned potential PET-MAD, first guess at the structure, which DFT may not use (38 atoms): 21 s on 4 vCPUs (Intel Xeon).", "r²SCAN+rVV10 single point, 2 runs (38 atoms, 32 k-points, spin-polarised): 11 to 14 s each on 16 vCPUs (AMD EPYC).", "r²SCAN+rVV10 relaxation, 4 runs (38 atoms): from 14 s (24 k-points, 6 steps) to 26 s (32 k-points, 12 steps) on 16 vCPUs (AMD EPYC), summing to 82 s.", "r²SCAN+rVV10 single point with band energies, 3 runs (38 atoms, 32 k-points): from 12 s (bands at 15 k-points) to 34 s (bands at 129 k-points) on 16 vCPUs (AMD EPYC), summing to 61 s.", "Together these used 46 vCPU-minutes."]}}